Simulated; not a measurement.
{"subject": "A step of wet etching: the Si–O bond of Si(OH)₃–OAl(OH)₃⁻, attacked in water by water, helped by H₃PO₄, with 3 further water molecules", "context": "The cluster is a free molecule that stands for one site of a silicate of Al, with no lattice to hold it. A metal starts with at most four neighbours here, fewer than it has in many solids, and so may react far more easily than its film. Its levels include its uptake of water, which is taken to be fast, so they aren't like for like with a nonmetal's. It can take up only the case's own few waters, which it shares with any second metal, so it may still have too few. The etchant is met in hot phosphoric acid. Clusters and etchants are crossed systematically, so this needn't be a workable etch, and one step's rate isn't a film's etch rate.", "cluster_smiles": "[OH][Al-]([OH])([OH])[O:2][Si:1](O)(O)O", "etchant_smiles": "[OH2:3].OP(O)(O)=O", "numbered_atoms": "1 is the centre, 2 leaves it, and 3 or an atom like it attacks. Protons on N, O, S and halogens are free to move, so the names are of the starting forms.", "total_charge": -1, "method": {"search": "A learned potential (OrbMol-v2), with a correction for the solvent that we fitted to DFT, searched at random for the complexes, intermediates and saddles, with protons passing directly or by way of the other molecules. It kept only paths on which the named etchant breaks the named bond, though a water may bind the centre too, and which leave the cluster's other bonds whole. So an attack by another of the molecules, on another bond or on a capping group may be faster. It also left out structures with a further bridge to a metal, which can be much lower. Most of that search ran on a quicker network that we taught to copy the potential, which then refined the lowest. A second search tried more of the waters on each metal, and other ways of sharing them and their protons, at the minima and saddles of the likelier paths, and a third did so again at those that then seemed to decide the barrier. DFT converged those that seemed clearly lower, and ωB97M-V chose among them. B3LYP-D4 binds each of a metal's ligands about 10 kJ/mol more weakly than ωB97M-V. That, and its liking for H₃O⁺, were then allowed for in choosing those forms, the paths and the side wells. All structures are closed shells, so no path by way of radicals, or of the solid's own electrons and holes, was searched.", "structures_and_vibrations": "B3LYP-D4 in PySCF, in a C-PCM continuum of water with SMD's radii (but at least 2 Å for metals), then converged the lowest candidates, followed each saddle downhill to both its ends by relaxations in short steps, and gave the vibrations, by differences of its forces. Its basis is def2-SVP on H to F, and def2-TZVP on heavier atoms without the main groups' f functions, with diffuse functions on N, chalcogens and halogens. Every structure, vibration and energy here is from DFT or beyond. ", "energies": "Final energies are single points by PySCF, in the def2-TZVPD basis with density fitting, in SMD's continuum of water at 25 °C, with SMD18's radii for Br and I and at least 2 Å for each metal. Elements past Kr have def2's scalar-relativistic core potentials, and there is no other relativity, no spin–orbit coupling and no counterpoise correction. The second continuum is C-PCM, with 1.2 times the van der Waals radii (1.32 Å for H, and at least 2.4 Å for metals) and no surface tensions. The values in a vacuum are on the same structures. There most ions with two or more negative charges don't bind their last electrons, which only the basis holds in. CCSD(T) is a composite estimate of its basis limit in a vacuum, with ωB97M-V's solvation energy added: Hartree–Fock in quadruple zeta, MP2's correlation extrapolated from triple and quadruple zeta (both by PySCF), and Psi4's DLPNO-CCSD(T) less its local MP2 in triple zeta, with its normal cut-offs, but for a tight one on pairs and looser ones on triples. The bases are jun-cc-pV(n+d)Z for H, B to F and Al to Cl, cc-pwCVnZ for the d block, and aug-cc-pwCVnZ less its highest diffuse shell for the heavier p block, with core potentials from Cu on. The d block's outer cores and the heavier p block's d shells are correlated, and other cores are frozen. On 14 small reactions of ours, the local approximation was 0.014 eV (0.6% of their mean size) from canonical CCSD(T) on average, and at most 0.04 eV (3%), and bound every complex a little too weakly.", "charges_and_bond_orders": "Charges, Wiberg's bond orders (both in intrinsic atomic orbitals) and frontier levels are ωB97M-V's in SMD. Atoms are numbered by their lines in that point's own structure, and angles are in degrees.", "free_energies": "A free energy adds to each method's energy the zero-point and thermal terms of a rigid rotor and harmonic oscillator, with Grimme's free-rotor entropy for soft modes, at 1 mol/L. Each state is the lowest arrangement that was found for it, with no symmetry number or entropy of conformers, so values are for one bond. Changes of conformer and of hydrogen bonds, the moves of protons away from an intermediate's centre or within the reactants' and products' complexes, and a metal's uptake of water are all taken to be fast.", "barriers_and_rates": "The barrier is the largest rise in free energy along the path, from the separate reactants, their complex, or any intermediate that is reached before that rise's top. B3LYP-D4, with estimated thermal terms, judges which minima off the path are so reached. But where such a minimum seemed deep enough to raise the barrier, and its way in lay within about 30 kJ/mol of that top, ωB97M-V at 25 °C settles it for all methods. Every method's barrier is along the path that is lowest by ωB97M-V, which needn't be its own lowest. Rates are Eyring's, with no tunnelling or recrossing. The continuum is that of pure water at 25 °C at every temperature, which is a rough stand-in for a hot or concentrated bath, and its own entropy is counted in the energy. Bringing molecules together costs a gas's entropy here, so a barrier from the separate reactants probably grows too fast with temperature, by roughly 15 kJ/mol in 100 K, and these rates give no reliable activation energy."}, "known_errors": "These calculations missed their check against measurements, in every method. On 31 measured rates of molecules in water, ωB97M-V's barriers are 13 kJ/mol (17%) off on average, which is over a hundredfold in rate. It orders 49 of 53 clearly different pairs of molecules' rates rightly, but its differences are about as far off as the measured ones are large. Against 19 etch rates of Si, Ge and their compounds, each taken as one site's barrier, it's 27 kJ/mol (30%) off, and orders only 16 of 21 clear pairs rightly, so it doesn't predict selectivities. Its 22 activation energies are 30 kJ/mol (51%) too low on average. No molecule tested an oxidation, fluoride's attack on Si, or any bond of Si or Ge but Si–O, and nothing tested HfO₂, ZrO₂, a low-k film or any III–V compound but AlN. For Si–O bonds, ωB97M-V's barriers are 13 kJ/mol (19%) too high on average for four methylsiloxanes with H₃O⁺ and OH⁻, but 30 (30%) too low against six etch rates of silica. Water's own path also runs in such a bath, so a barrier above water's doesn't mean that this etchant slows the step. In our own tests, three new searches in place of the one, with an earlier and less thorough way of following them up, moved 102 barriers by 4 kJ/mol (6%) on average, 13 of them by over 10, and by at most 26. Converging and vibrating the structures again in a triple-zeta basis on every atom moved 21 smaller cases' barriers by 1.2 kJ/mol (1.4%) on average, and by at most 4. The forces leave out the grid's response. Adding it, on a finer grid, moved 34 structures' free energies by 0.3 kJ/mol on average (0.4% of a typical barrier), and by at most 3.", "separate_reactants": {"about": "The zero of every level is the cluster alone at 1 mol/L, and the etchant together with its waters at 1 mol/L, each in the continuum. Its metal has taken up no more water there, so the other levels include any that it then binds.", "cluster": {"centre": "Si6", "centre's_charge": 1.94, "centre's_neighbours": [{"atoms": "Si6–O5", "group": "O(Al), which leaves", "length_ang": 1.606, "bond_order": 0.81, "charge": -1.09, "hydrogen_bonds_accepted": 0}, {"atoms": "Si6–O7", "group": "OH", "length_ang": 1.648, "bond_order": 0.72, "charge": -0.92, "hydrogen_bonds_accepted": 0, "angle_from_the_leaving_atom": 114}, {"atoms": "Si6–O8", "group": "OH", "length_ang": 1.651, "bond_order": 0.72, "charge": -0.92, "hydrogen_bonds_accepted": 0, "angle_from_the_leaving_atom": 112}, {"atoms": "Si6–O9", "group": "OH", "length_ang": 1.644, "bond_order": 0.74, "charge": -0.95, "hydrogen_bonds_accepted": 0, "angle_from_the_leaving_atom": 110}], "highest_filled_eV": -10.406, "lowest_empty_eV": 0.567}, "etchant_with_its_waters": {"molecules": "H₃PO₄ + 4 H₂O", "highest_filled_eV": -11.133}}, "mechanism": "associative: the centre takes a new group, and the bond breaks afterwards", "lowest_path_found": [{"point": "the reactants' complex", "molecules": "AlSiH₉O₈ + H₂PO₄⁻ + 3 H₂O", "free_energy_at_25_C_kJ_per_mol": {"ωB97M-V": -15.1, "PBE0-D3(BJ)": -16.6, "r²SCAN-D4": -24.2, "LC-ωPBE-D3(BJ)": -15.8, "ωB97M-V in C-PCM": -11.4}, "energy_without_thermal_terms_by_ωB97M-V_kJ_per_mol": -96.6, "centre": "Si6", "centre's_charge": 1.92, "centre's_neighbours": [{"atoms": "Si6–O5", "group": "O(Al), which leaves", "length_ang": 1.615, "bond_order": 0.77, "charge": -1.06, "hydrogen_bonds_accepted": 1}, {"atoms": "Si6–O7", "group": "OH", "length_ang": 1.639, "bond_order": 0.75, "charge": -0.94, "hydrogen_bonds_accepted": 0, "angle_from_the_leaving_atom": 113}, {"atoms": "Si6–O8", "group": "OH", "length_ang": 1.646, "bond_order": 0.73, "charge": -0.92, "hydrogen_bonds_accepted": 0, "angle_from_the_leaving_atom": 112}, {"atoms": "Si6–O9", "group": "OH", "length_ang": 1.642, "bond_order": 0.75, "charge": -0.95, "hydrogen_bonds_accepted": 0, "angle_from_the_leaving_atom": 109}]}, {"point": "saddle 1", "what": "Between the two ends of its descents, Si6–O16 forms and H29 moves from O14 to O5.", "unstable_mode_per_cm": "611i", "that_mode_mostly_changes": ["O14–H29", "O5–H29"], "free_energy_at_25_C_kJ_per_mol": {"ωB97M-V": 53.7, "PBE0-D3(BJ)": 47.6, "r²SCAN-D4": 40.5, "LC-ωPBE-D3(BJ)": 49.8, "ωB97M-V in C-PCM": 49.7}, "energy_without_thermal_terms_by_ωB97M-V_kJ_per_mol": -20.6, "note": "By ωB97M-V, with the thermal terms, it lies under a neighbouring minimum, and so is no barrier from that side.", "centre": "Si6", "centre's_charge": 1.89, "centre's_neighbours": [{"atoms": "Si6–O5", "group": "OH(Al), which leaves", "length_ang": 1.682, "bond_order": 0.62, "charge": -0.95, "hydrogen_bonds_accepted": 0}, {"atoms": "Si6–O7", "group": "OH", "length_ang": 1.652, "bond_order": 0.74, "charge": -0.93, "hydrogen_bonds_accepted": 0, "angle_from_the_leaving_atom": 115}, {"atoms": "Si6–O8", "group": "OH", "length_ang": 1.664, "bond_order": 0.73, "charge": -0.91, "hydrogen_bonds_accepted": 0, "angle_from_the_leaving_atom": 120}, {"atoms": "Si6–O9", "group": "OH", "length_ang": 1.742, "bond_order": 0.58, "charge": -0.87, "hydrogen_bonds_accepted": 1, "angle_from_the_leaving_atom": 92}, {"atoms": "Si6–O16", "group": "OH₂", "length_ang": 1.979, "bond_order": 0.35, "charge": -0.71, "hydrogen_bonds_accepted": 0, "angle_from_the_leaving_atom": 87}], "other_changing_bonds": [{"atoms": "O5–H29", "length_ang": 1.185, "bond_order": 0.42}, {"atoms": "O14–H29", "length_ang": 1.233, "bond_order": 0.39}]}, {"point": "intermediate 1", "what": "an adduct", "molecules": "AlSiH₉O₈ + H₂PO₄⁻ + 3 H₂O", "free_energy_at_25_C_kJ_per_mol": {"ωB97M-V": 58.1, "PBE0-D3(BJ)": 49.7, "r²SCAN-D4": 44.0, "LC-ωPBE-D3(BJ)": 55.5, "ωB97M-V in C-PCM": 55.3}, "energy_without_thermal_terms_by_ωB97M-V_kJ_per_mol": -28.8, "centre": "Si6", "centre's_charge": 1.89, "centre's_neighbours": [{"atoms": "Si6–O5", "group": "OH(Al), which leaves", "length_ang": 1.712, "bond_order": 0.59, "charge": -0.9, "hydrogen_bonds_accepted": 0}, {"atoms": "Si6–O7", "group": "OH", "length_ang": 1.71, "bond_order": 0.65, "charge": -0.96, "hydrogen_bonds_accepted": 0, "angle_from_the_leaving_atom": 95}, {"atoms": "Si6–O8", "group": "OH₂", "length_ang": 1.929, "bond_order": 0.38, "charge": -0.71, "hydrogen_bonds_accepted": 0, "angle_from_the_leaving_atom": 87}, {"atoms": "Si6–O9", "group": "OH", "length_ang": 1.664, "bond_order": 0.72, "charge": -0.91, "hydrogen_bonds_accepted": 0, "angle_from_the_leaving_atom": 119}, {"atoms": "Si6–O16", "group": "OH", "length_ang": 1.679, "bond_order": 0.68, "charge": -0.88, "hydrogen_bonds_accepted": 1, "angle_from_the_leaving_atom": 117}]}, {"point": "saddle 2", "what": "Between the two ends of its descents, H32 moves from O18 to O11.", "unstable_mode_per_cm": "593i", "that_mode_mostly_changes": ["O11–H32", "O18–H32"], "free_energy_at_25_C_kJ_per_mol": {"ωB97M-V": 48.3, "PBE0-D3(BJ)": 41.0, "r²SCAN-D4": 34.0, "LC-ωPBE-D3(BJ)": 42.9, "ωB97M-V in C-PCM": 43.8}, "energy_without_thermal_terms_by_ωB97M-V_kJ_per_mol": -23.2, "note": "By ωB97M-V, with the thermal terms, it lies under a neighbouring minimum, and so is no barrier from that side.", "centre": "Si6", "centre's_charge": 1.88, "centre's_neighbours": [{"atoms": "Si6–O5", "group": "OH(Al), which leaves", "length_ang": 1.83, "bond_order": 0.46, "charge": -0.87, "hydrogen_bonds_accepted": 0}, {"atoms": "Si6–O7", "group": "OH", "length_ang": 1.663, "bond_order": 0.7, "charge": -0.88, "hydrogen_bonds_accepted": 1, "angle_from_the_leaving_atom": 92}, {"atoms": "Si6–O8", "group": "OH", "length_ang": 1.675, "bond_order": 0.68, "charge": -0.88, "hydrogen_bonds_accepted": 1, "angle_from_the_leaving_atom": 88}, {"atoms": "Si6–O9", "group": "OH", "length_ang": 1.663, "bond_order": 0.72, "charge": -0.91, "hydrogen_bonds_accepted": 0, "angle_from_the_leaving_atom": 93}, {"atoms": "Si6–O18", "group": "OH₂", "length_ang": 1.828, "bond_order": 0.47, "charge": -0.77, "hydrogen_bonds_accepted": 0, "angle_from_the_leaving_atom": 177}], "other_changing_bonds": [{"atoms": "O11–H32", "length_ang": 1.222, "bond_order": 0.4}, {"atoms": "O18–H32", "length_ang": 1.188, "bond_order": 0.43}], "other_imaginary_modes_counted_as_real_per_cm": ["41i"]}, {"point": "intermediate 2", "what": "an adduct", "molecules": "AlSiH₁₁O₉ + H₂PO₄⁻ + 2 H₂O", "free_energy_at_25_C_kJ_per_mol": {"ωB97M-V": 41.6, "PBE0-D3(BJ)": 44.8, "r²SCAN-D4": 35.5, "LC-ωPBE-D3(BJ)": 39.8, "ωB97M-V in C-PCM": 45.9}, "energy_without_thermal_terms_by_ωB97M-V_kJ_per_mol": -52.9, "centre": "Si6", "centre's_charge": 1.87, "centre's_neighbours": [{"atoms": "Si6–O5", "group": "OH(Al), which leaves", "length_ang": 1.835, "bond_order": 0.45, "charge": -0.88, "hydrogen_bonds_accepted": 0}, {"atoms": "Si6–O7", "group": "OH", "length_ang": 1.73, "bond_order": 0.62, "charge": -0.95, "hydrogen_bonds_accepted": 0, "angle_from_the_leaving_atom": 175}, {"atoms": "Si6–O8", "group": "OH", "length_ang": 1.689, "bond_order": 0.66, "charge": -0.87, "hydrogen_bonds_accepted": 1, "angle_from_the_leaving_atom": 86}, {"atoms": "Si6–O9", "group": "OH", "length_ang": 1.675, "bond_order": 0.71, "charge": -0.92, "hydrogen_bonds_accepted": 0, "angle_from_the_leaving_atom": 91}, {"atoms": "Si6–O18", "group": "OH", "length_ang": 1.714, "bond_order": 0.61, "charge": -0.84, "hydrogen_bonds_accepted": 2, "angle_from_the_leaving_atom": 85}]}, {"point": "saddle 3", "what": "Between the two ends of its descents, Si6–O5 breaks.", "unstable_mode_per_cm": "148i", "that_mode_mostly_changes": ["O5–Si6"], "free_energy_at_25_C_kJ_per_mol": {"ωB97M-V": 51.5, "PBE0-D3(BJ)": 48.2, "r²SCAN-D4": 42.7, "LC-ωPBE-D3(BJ)": 52.8, "ωB97M-V in C-PCM": 52.6}, "energy_without_thermal_terms_by_ωB97M-V_kJ_per_mol": -33.7, "centre": "Si6", "centre's_charge": 1.9, "centre's_neighbours": [{"atoms": "Si6–O5", "group": "OH(Al), which leaves", "length_ang": 2.244, "bond_order": 0.23, "charge": -0.91, "hydrogen_bonds_accepted": 0}, {"atoms": "Si6–O7", "group": "OH", "length_ang": 1.654, "bond_order": 0.74, "charge": -0.91, "hydrogen_bonds_accepted": 0, "angle_from_the_leaving_atom": 82}, {"atoms": "Si6–O8", "group": "OH", "length_ang": 1.668, "bond_order": 0.68, "charge": -0.88, "hydrogen_bonds_accepted": 1, "angle_from_the_leaving_atom": 79}, {"atoms": "Si6–O9", "group": "OH", "length_ang": 1.684, "bond_order": 0.67, "charge": -0.94, "hydrogen_bonds_accepted": 0, "angle_from_the_leaving_atom": 175}, {"atoms": "Si6–O18", "group": "OH", "length_ang": 1.656, "bond_order": 0.71, "charge": -0.9, "hydrogen_bonds_accepted": 1, "angle_from_the_leaving_atom": 84}]}, {"point": "the products' complex", "molecules": "AlH₇O₅ + SiH₄O₄ + H₂PO₄⁻ + 2 H₂O", "free_energy_at_25_C_kJ_per_mol": {"ωB97M-V": -4.6, "PBE0-D3(BJ)": -10.5, "r²SCAN-D4": -19.2, "LC-ωPBE-D3(BJ)": -6.7, "ωB97M-V in C-PCM": 2.7}, "energy_without_thermal_terms_by_ωB97M-V_kJ_per_mol": -89.1, "centre": "Si6", "centre's_charge": 1.93, "centre's_neighbours": [{"atoms": "Si6–O5", "group": "OH(Al), which leaves", "length_ang": 3.62, "bond_order": 0, "charge": -0.87, "hydrogen_bonds_accepted": 2}, {"atoms": "Si6–O7", "group": "OH", "length_ang": 1.626, "bond_order": 0.77, "charge": -0.95, "hydrogen_bonds_accepted": 0}, {"atoms": "Si6–O8", "group": "OH", "length_ang": 1.632, "bond_order": 0.77, "charge": -0.95, "hydrogen_bonds_accepted": 0}, {"atoms": "Si6–O9", "group": "OH", "length_ang": 1.648, "bond_order": 0.72, "charge": -0.92, "hydrogen_bonds_accepted": 1}, {"atoms": "Si6–O18", "group": "OH", "length_ang": 1.64, "bond_order": 0.74, "charge": -0.92, "hydrogen_bonds_accepted": 0}], "imaginary_modes_counted_as_real_per_cm": ["42i"]}], "barrier": {"at_25_C_kJ_per_mol": {"ωB97M-V": 73.1, "PBE0-D3(BJ)": 66.2, "r²SCAN-D4": 68.2, "LC-ωPBE-D3(BJ)": 71.3, "ωB97M-V in C-PCM": 66.7}, "range_over_the_methods_kJ_per_mol": 6.9, "that_range_as_percent_of_ωB97M-V's_barrier": 9, "by_ωB97M-V_it_runs": "from the reactants' complex to intermediate 1", "its_parts_by_ωB97M-V_kJ_per_mol": {"energy_in_a_vacuum": 18.5, "the_continuum": 49.3, "zero_point_energy": 0.7, "thermal_enthalpy": -4.8, "minus_T_times_entropy": 9.4}, "the_same_rise_by_the_structures'_B3LYP-D4_kJ_per_mol": 77.0}, "rates": [{"celsius": 25, "barrier_by_ωB97M-V_kJ_per_mol": 73.1, "log10_of_the_rate_per_second_with_1_mol_per_L_of_etchant": {"ωB97M-V": 0.0, "PBE0-D3(BJ)": 1.2, "r²SCAN-D4": 0.8, "LC-ωPBE-D3(BJ)": 0.3, "ωB97M-V in C-PCM": 1.1}}, {"celsius": 80, "barrier_by_ωB97M-V_kJ_per_mol": 74.5, "log10_of_the_rate_per_second_with_1_mol_per_L_of_etchant": {"ωB97M-V": 1.8, "PBE0-D3(BJ)": 2.9, "r²SCAN-D4": 2.6, "LC-ωPBE-D3(BJ)": 2.1, "ωB97M-V in C-PCM": 2.6}}, {"celsius": 160, "barrier_by_ωB97M-V_kJ_per_mol": 92.0, "log10_of_the_rate_per_second_with_1_mol_per_L_of_etchant": {"ωB97M-V": 1.9, "PBE0-D3(BJ)": 2.9, "r²SCAN-D4": 3.6, "LC-ωPBE-D3(BJ)": 2.2, "ωB97M-V in C-PCM": 2.2}}], "another_path": {"mechanism": "associative: the centre takes a new group, and the bond breaks afterwards", "points": ["the reactants' complex", {"point": "saddle 4", "what": "Between the two ends of its descents, Si6–O16 forms and H21 moves from O16 to O17.", "unstable_mode_per_cm": "479i", "that_mode_mostly_changes": ["O17–H21", "O16–H21"], "free_energy_at_25_C_kJ_per_mol": {"ωB97M-V": 56.7, "PBE0-D3(BJ)": 62.9, "r²SCAN-D4": 42.8, "LC-ωPBE-D3(BJ)": 54.5, "ωB97M-V in C-PCM": 62.3}, "energy_without_thermal_terms_by_ωB97M-V_kJ_per_mol": -35.1, "note": "By ωB97M-V, with the thermal terms, it lies under a neighbouring minimum, and so is no barrier from that side.", "centre": "Si6", "centre's_charge": 1.85, "centre's_neighbours": [{"atoms": "Si6–O5", "group": "O(Al), which leaves", "length_ang": 1.634, "bond_order": 0.74, "charge": -1.04, "hydrogen_bonds_accepted": 1}, {"atoms": "Si6–O7", "group": "OH", "length_ang": 1.677, "bond_order": 0.71, "charge": -0.92, "hydrogen_bonds_accepted": 0, "angle_from_the_leaving_atom": 119}, {"atoms": "Si6–O8", "group": "OH", "length_ang": 1.783, "bond_order": 0.53, "charge": -0.84, "hydrogen_bonds_accepted": 2, "angle_from_the_leaving_atom": 94}, {"atoms": "Si6–O9", "group": "OH", "length_ang": 1.686, "bond_order": 0.69, "charge": -0.92, "hydrogen_bonds_accepted": 0, "angle_from_the_leaving_atom": 121}, {"atoms": "Si6–O16", "group": "OH₂", "length_ang": 1.932, "bond_order": 0.39, "charge": -0.78, "hydrogen_bonds_accepted": 0, "angle_from_the_leaving_atom": 89}], "other_changing_bonds": [{"atoms": "O16–H21", "length_ang": 1.16, "bond_order": 0.46}, {"atoms": "O17–H21", "length_ang": 1.252, "bond_order": 0.37}]}, {"point": "intermediate 3", "what": "an adduct", "molecules": "AlSiH₁₃O₁₀ + H₂PO₄⁻ + H₂O", "free_energy_at_25_C_kJ_per_mol": {"ωB97M-V": 57.2, "PBE0-D3(BJ)": 63.0, "r²SCAN-D4": 46.6, "LC-ωPBE-D3(BJ)": 55.4, "ωB97M-V in C-PCM": 61.3}, "energy_without_thermal_terms_by_ωB97M-V_kJ_per_mol": -40.0, "centre": "Si6", "centre's_charge": 1.85, "centre's_neighbours": [{"atoms": "Si6–O5", "group": "O(Al), which leaves", "length_ang": 1.649, "bond_order": 0.7, "charge": -1.05, "hydrogen_bonds_accepted": 1}, {"atoms": "Si6–O7", "group": "OH", "length_ang": 1.8, "bond_order": 0.52, "charge": -0.88, "hydrogen_bonds_accepted": 1, "angle_from_the_leaving_atom": 91}, {"atoms": "Si6–O8", "group": "OH", "length_ang": 1.818, "bond_order": 0.5, "charge": -0.9, "hydrogen_bonds_accepted": 1, "angle_from_the_leaving_atom": 94}, {"atoms": "Si6–O9", "group": "OH", "length_ang": 1.688, "bond_order": 0.71, "charge": -0.92, "hydrogen_bonds_accepted": 0, "angle_from_the_leaving_atom": 119}, {"atoms": "Si6–O16", "group": "OH", "length_ang": 1.714, "bond_order": 0.63, "charge": -0.89, "hydrogen_bonds_accepted": 1, "angle_from_the_leaving_atom": 115}]}, {"point": "saddle 5", "what": "Between the two ends of its descents, H29 moves from O14 to O5.", "unstable_mode_per_cm": "710i", "that_mode_mostly_changes": ["O5–H29", "O14–H29"], "free_energy_at_25_C_kJ_per_mol": {"ωB97M-V": 61.0, "PBE0-D3(BJ)": 63.6, "r²SCAN-D4": 45.4, "LC-ωPBE-D3(BJ)": 56.3, "ωB97M-V in C-PCM": 70.3}, "energy_without_thermal_terms_by_ωB97M-V_kJ_per_mol": -29.3, "centre": "Si6", "centre's_charge": 1.86, "centre's_neighbours": [{"atoms": "Si6–O5", "group": "OH(Al), which leaves", "length_ang": 1.679, "bond_order": 0.63, "charge": -0.95, "hydrogen_bonds_accepted": 0}, {"atoms": "Si6–O7", "group": "OH", "length_ang": 1.794, "bond_order": 0.53, "charge": -0.88, "hydrogen_bonds_accepted": 1, "angle_from_the_leaving_atom": 90}, {"atoms": "Si6–O8", "group": "OH", "length_ang": 1.794, "bond_order": 0.52, "charge": -0.85, "hydrogen_bonds_accepted": 2, "angle_from_the_leaving_atom": 90}, {"atoms": "Si6–O9", "group": "OH", "length_ang": 1.705, "bond_order": 0.64, "charge": -0.88, "hydrogen_bonds_accepted": 1, "angle_from_the_leaving_atom": 114}, {"atoms": "Si6–O16", "group": "OH", "length_ang": 1.681, "bond_order": 0.72, "charge": -0.91, "hydrogen_bonds_accepted": 0, "angle_from_the_leaving_atom": 122}], "other_changing_bonds": [{"atoms": "O5–H29", "length_ang": 1.198, "bond_order": 0.41}, {"atoms": "O14–H29", "length_ang": 1.215, "bond_order": 0.41}]}, "intermediate 2", "saddle 3", "the products' complex"], "barrier_at_25_C_kJ_per_mol": {"ωB97M-V": 76.1, "PBE0-D3(BJ)": 80.2, "r²SCAN-D4": 70.8, "LC-ωPBE-D3(BJ)": 72.2, "ωB97M-V in C-PCM": 81.7}}, "net_reaction": {"about": "That bond's reaction with the neutral reagent, between separate molecules in the continuum with no explicit water, each at 1 mol/L but for water, which is pure. Against eight measured equilibria, ωB97M-V's net reactions are 28 kJ/mol (109%) too favourable for the four in which HF replaces a borate's OH, and 6 (47%) off on average for the rest.", "smiles": "O + [OH][Al-]([OH])([OH])[O][Si](O)(O)O >> O[Si](O)(O)O + [OH][Al-]([OH])([OH])[OH]", "free_energy_at_25_C_kJ_per_mol": {"ωB97M-V": 23.9, "PBE0-D3(BJ)": 25.4, "r²SCAN-D4": 25.4, "LC-ωPBE-D3(BJ)": 24.9, "CCSD(T)": 24.9, "ωB97M-V in C-PCM": 31.6}, "energy_without_thermal_terms_by_ωB97M-V_kJ_per_mol": 47.0}, "other_saddles_or_held_points": {"about": "These are the structures' own B3LYP-D4 energies, with no thermal terms, above the reactants' complex. None is on the paths above.", "list": [{"between": ["the reactants' complex", "an adduct"], "is_a_saddle": true, "energy_kJ_per_mol": 76.5, "changing_bonds_ang": ["Si–O 2.27"]}, {"between": ["intermediate 3", "an adduct"], "is_a_saddle": true, "energy_kJ_per_mol": 85.2, "changing_bonds_ang": ["Si–O 1.90", "O–H 1.14", "O–H 1.27"]}, {"between": ["the products' complex", "intermediate 1"], "is_a_saddle": true, "energy_kJ_per_mol": 88.8, "changing_bonds_ang": ["O–Si 1.95", "O–H 1.22", "O–H 1.20"]}, {"between": ["intermediate 1", "an adduct"], "is_a_saddle": true, "energy_kJ_per_mol": 92.8, "changing_bonds_ang": ["O–H 1.26", "O–H 1.16"]}, {"between": ["the reactants' complex", "intermediate 2"], "is_a_saddle": true, "energy_kJ_per_mol": 111.5, "changing_bonds_ang": ["O–H 1.48", "O–H 1.24", "O–H 1.05", "O–H 1.17"]}]}, "starts_in_the_search": 9742, "series": ["Si(OH)₃ bound to a metal through O, in which what changes is the group that leaves", "Si(OH)₃–OAl(OH)₃⁻ with each etchant"], "structures_ang": {"the separate cluster": ["O 1.105 -1.327 -2.375", "Al 0.993 -0.065 -1.155", "O 2.656 0.481 -0.985", "O -0.158 1.234 -1.548", "O 0.311 -0.672 0.365", "Si -0.845 -0.169 1.360", "O -0.302 0.356 2.824", "O -1.900 -1.383 1.733", "O -1.627 1.117 0.699", "H 0.286 -1.773 -2.626", "H 2.823 1.187 -0.347", "H 0.060 1.892 -2.220", "H 0.039 -0.305 3.444", "H -2.213 -1.940 1.004", "H -1.228 1.368 -0.175"], "the reactants' complex": ["O -1.513 0.631 -0.091", "Al -0.275 1.461 1.156", "O -0.874 0.333 2.405", "O -0.924 3.084 0.913", "O 1.199 0.957 0.291", "Si 1.776 0.686 -1.192", "O 1.151 1.699 -2.319", "O 3.387 1.009 -1.297", "O 1.539 -0.890 -1.587", "O 0.993 2.246 2.568", "O -1.491 -4.115 0.387", "P -0.802 -2.820 0.657", "O -0.730 -1.824 -0.501", "O -1.506 -2.097 1.884", "O 0.691 -3.148 1.126", "O 2.205 -1.093 1.836", "O -1.724 -1.505 -3.008", "O -1.502 1.181 -2.732", "H -1.609 1.008 -1.001", "H -0.394 0.334 3.244", "H -1.668 3.156 0.301", "H 0.199 1.575 -2.550", "H -1.230 -1.123 2.068", "H 0.736 -1.312 -1.180", "H 0.595 2.844 3.222", "H 1.751 2.728 2.198", "H 3.976 0.544 -0.685", "H -2.628 -1.845 -3.077", "H 1.858 -0.307 1.349", "H -1.652 0.224 -2.961", "H 2.070 -0.887 2.774", "H -2.126 1.699 -3.260", "H -1.428 -1.736 -2.092", "H -1.295 -0.341 -0.237", "H 1.246 -2.352 1.391"], "saddle 1": ["O 1.942 1.852 1.315", "Al 1.797 0.134 0.952", "O 2.702 -0.268 -0.508", "O 2.030 -0.988 2.281", "O 0.081 -0.167 0.492", "Si -1.116 -1.237 0.994", "O -1.789 -2.151 -0.207", "O -1.261 -1.646 2.600", "O -2.306 0.035 1.034", "O -2.617 -0.372 -2.187", "O 0.367 3.422 -0.046", "P -0.985 2.811 -0.598", "O -1.903 2.555 0.672", "O -0.676 1.405 -1.183", "O -1.598 3.769 -1.551", "O 0.283 -2.635 1.056", "O 1.635 -2.673 -1.238", "O 1.568 0.840 -2.785", "H 2.045 0.438 -2.023", "H 3.665 -0.177 -0.500", "H 2.926 -1.207 2.569", "H -2.249 -1.606 -0.888", "H 0.729 -2.744 0.163", "H -3.234 -0.238 1.045", "H 0.962 2.800 0.500", "H -3.503 0.006 -2.083", "H -1.876 -1.071 3.078", "H -2.095 1.570 0.849", "H -0.291 0.595 -0.337", "H 1.070 -2.518 -2.010", "H 1.005 -2.316 1.659", "H 0.729 1.131 -2.374", "H 2.092 -1.808 -1.075", "H 1.875 2.113 2.245", "H -2.005 0.347 -1.911"], "intermediate 1": ["O 0.747 2.580 1.655", "Al 1.040 1.643 0.201", "O 1.315 2.512 -1.297", "O 2.257 0.381 0.349", "O -0.545 0.757 0.028", "Si -1.852 0.345 1.055", "O -3.009 0.246 -0.201", "O -0.607 0.482 2.522", "O -2.647 1.554 1.875", "O 0.114 -3.024 1.080", "O 0.292 -1.418 -3.199", "P -0.247 0.057 -3.463", "O 1.046 0.990 -3.403", "O -1.179 0.472 -2.326", "O -0.837 0.083 -4.833", "O -1.961 -1.263 1.526", "O 1.581 -1.899 -0.993", "O 1.479 -1.101 2.525", "H 1.491 2.980 2.125", "H 0.823 3.332 -1.446", "H 3.189 0.612 0.239", "H -2.664 0.101 -1.099", "H -2.660 -1.720 1.033", "H -3.410 1.888 1.380", "H 0.768 -1.569 -2.314", "H -0.144 -3.943 1.244", "H -0.137 1.362 2.492", "H 1.134 1.582 -2.584", "H -0.778 0.636 -1.021", "H -0.687 -2.473 1.250", "H 1.037 -2.374 -0.326", "H 1.905 -0.616 1.777", "H 1.858 -1.065 -0.537", "H 1.147 -1.930 2.116", "H 0.141 -0.201 2.569"], "saddle 2": ["O -0.275 0.971 -3.148", "Al 0.135 1.874 -1.701", "O -1.265 1.952 -0.627", "O 0.884 3.389 -2.120", "O 1.260 0.842 -0.699", "Si 1.224 -0.074 0.885", "O -0.108 0.775 1.407", "O 1.069 -1.484 -0.006", "O 2.731 0.472 1.326", "O -2.598 -0.495 -0.557", "O -0.906 -2.252 2.688", "P -2.216 -1.503 2.999", "O -3.158 -1.595 1.726", "O -2.975 -1.989 4.182", "O -1.846 0.034 3.188", "O -0.643 -1.589 -2.183", "O 3.131 -0.168 -2.287", "O 1.181 -1.082 2.409", "H 0.316 1.037 -3.910", "H -1.775 2.770 -0.555", "H 1.230 3.942 -1.406", "H -0.598 1.324 0.735", "H 0.018 -1.601 -1.455", "H 3.104 1.154 0.750", "H -2.218 0.414 -0.533", "H -1.967 -0.990 -1.136", "H 1.098 -2.310 0.499", "H -2.846 -1.160 0.861", "H 1.975 0.467 -1.294", "H 3.345 0.453 -3.002", "H -0.488 -0.721 -2.630", "H 0.157 -1.656 2.590", "H 2.759 -0.942 -2.741", "H -1.163 0.364 2.519", "H 1.429 -0.620 3.225"], "intermediate 2": ["O -2.169 1.234 -0.796", "Al -1.413 0.364 0.780", "O -2.372 -1.118 0.531", "O -1.929 1.716 1.773", "O 0.231 0.317 -0.046", "Si 1.911 0.889 0.422", "O 3.481 1.338 0.991", "O 1.147 2.312 0.916", "O 2.422 0.761 -1.168", "O -0.629 3.434 -0.867", "O 0.606 -4.386 -1.472", "P 0.327 -3.116 -0.740", "O 1.459 -2.971 0.395", "O 0.294 -1.821 -1.536", "O -1.049 -3.274 0.046", "O -0.556 -0.571 2.354", "O -1.674 -0.461 -2.804", "O 1.936 -0.477 1.458", "H -2.032 0.664 -1.607", "H -3.064 -1.072 -0.142", "H -1.666 1.681 2.701", "H 3.930 2.002 0.450", "H 0.264 -0.491 -0.646", "H 1.731 0.593 -1.824", "H -1.675 2.086 -0.955", "H -0.150 3.585 -1.696", "H 1.744 2.934 1.355", "H -1.006 -1.060 -2.379", "H 0.421 -0.676 2.197", "H 1.578 -2.065 0.778", "H -0.905 -1.456 2.545", "H 2.745 -0.548 1.988", "H -2.434 -1.027 -3.007", "H 0.048 3.085 -0.237", "H -1.553 -2.406 0.244"], "saddle 3": ["O 1.491 1.233 0.907", "Al -0.291 1.168 1.287", "O -0.257 0.557 2.928", "O -0.926 2.752 0.887", "O -1.195 0.159 0.170", "Si -1.923 0.630 -1.899", "O -3.390 0.610 -1.135", "O -1.127 -0.809 -2.176", "O -2.446 0.828 -3.489", "O 1.730 1.569 -1.699", "O 3.170 -3.014 2.669", "P 2.295 -1.917 2.161", "O 1.195 -1.623 3.280", "O 1.437 -2.446 0.908", "O 2.966 -0.619 1.747", "O 1.465 -1.270 -1.413", "O -1.328 -2.483 0.950", "O -1.015 2.004 -1.719", "H 2.116 0.471 1.248", "H -1.102 0.423 3.380", "H -0.431 3.543 1.139", "H -3.308 0.515 -0.174", "H 1.517 -1.921 0.044", "H -2.911 1.654 -3.678", "H 0.786 1.798 -1.869", "H 2.263 2.267 -2.109", "H -1.209 -1.111 -3.094", "H 0.638 -0.795 3.130", "H -1.285 -0.797 0.388", "H -0.351 -2.591 0.996", "H 1.817 -0.364 -1.502", "H -0.999 2.418 -0.816", "H -1.613 -3.095 0.255", "H 1.709 1.419 -0.052", "H 0.512 -1.161 -1.650"], "the products' complex": ["O 1.702 0.149 -0.324", "Al 0.725 0.401 1.329", "O 1.545 -1.068 1.942", "O 0.591 3.644 -0.595", "O -0.862 0.138 0.499", "Si -0.431 0.933 -3.006", "O 0.055 -0.555 -3.447", "O -1.627 0.959 -1.897", "O 0.874 1.736 -2.400", "O -0.203 0.547 3.116", "O -0.068 -4.387 -1.308", "P 0.230 -3.056 -0.705", "O 0.952 -3.280 0.701", "O -1.157 -2.334 -0.363", "O 1.081 -2.088 -1.522", "O 1.324 2.067 1.446", "O -1.475 -1.796 3.253", "O -0.996 1.587 -4.400", "H 1.535 0.800 -1.048", "H 1.429 -1.266 2.880", "H 0.840 3.086 0.198", "H 0.420 -1.165 -2.745", "H -0.755 -0.271 3.278", "H 0.711 2.524 -1.802", "H -0.787 1.310 3.248", "H -0.333 3.896 -0.450", "H -1.357 0.687 -0.970", "H 1.205 -2.418 1.185", "H -1.048 -1.382 -0.042", "H -2.438 -1.777 3.375", "H -1.633 0.256 1.071", "H -1.402 2.465 -4.363", "H -1.346 -2.131 2.350", "H 1.549 -0.750 -0.755", "H 1.149 2.540 2.271"], "saddle 4": ["O 0.792 -1.242 3.221", "Al 0.526 -0.808 1.472", "O -0.688 -2.452 1.312", "O 0.308 2.808 0.304", "O 0.010 -0.421 -0.259", "Si 0.755 -0.273 -1.706", "O -0.010 -0.837 -3.088", "O 0.138 1.373 -2.004", "O 2.365 0.218 -1.796", "O -0.997 0.210 2.146", "O -2.400 1.987 -1.774", "P -2.991 1.329 -0.440", "O -2.290 1.954 0.761", "O -2.555 -0.207 -0.518", "O -4.480 1.423 -0.489", "O 1.489 -2.043 -1.461", "O 2.025 -1.777 0.860", "O 1.587 0.878 1.569", "H 1.139 1.658 1.109", "H -0.632 2.634 0.548", "H 1.827 -2.031 -0.350", "H 0.107 -1.785 -3.239", "H 2.267 -2.224 -2.010", "H 2.471 1.175 -1.895", "H -1.420 1.776 -1.897", "H -0.923 0.498 3.068", "H 0.404 1.745 -2.857", "H -1.072 -2.754 2.150", "H -1.546 -0.326 -0.413", "H 0.355 2.408 -0.599", "H 2.243 -2.578 1.355", "H 2.481 0.815 1.198", "H -1.424 -2.388 0.681", "H 1.638 -1.663 3.415", "H -1.502 0.919 1.628"], "intermediate 3": ["O 0.806 1.925 1.142", "Al 1.132 -0.026 1.077", "O 1.992 0.121 -0.676", "O 2.724 0.142 1.914", "O -0.461 -0.304 0.247", "Si -1.541 -1.550 0.235", "O -1.127 -1.924 -1.476", "O -1.997 -1.350 1.983", "O -3.154 -1.246 -0.158", "O 0.143 -0.182 2.783", "O -1.167 -0.048 -3.226", "P -0.711 1.395 -2.730", "O 0.810 1.411 -2.585", "O -1.349 1.563 -1.276", "O -1.291 2.426 -3.643", "O -0.904 -3.081 0.668", "O 1.758 3.299 -0.899", "O 1.524 -1.991 1.040", "H -0.131 2.167 1.207", "H 2.891 0.480 -0.651", "H 2.898 1.019 2.276", "H -1.538 -2.727 -1.825", "H -1.160 -3.335 1.568", "H -3.318 -1.244 -1.112", "H -1.122 -0.803 -2.529", "H -0.745 -0.659 2.615", "H -2.743 -0.746 2.101", "H 1.506 0.582 -1.438", "H -0.984 0.867 -0.620", "H 0.589 -0.613 3.527", "H 1.408 2.711 -1.620", "H 2.032 -2.329 1.793", "H 1.316 4.152 -1.024", "H 1.179 2.480 0.388", "H 0.735 -2.585 0.923"], "saddle 5": ["O 0.644 2.467 0.888", "Al 1.087 0.545 1.151", "O 2.011 0.486 -0.551", "O 2.635 0.935 1.972", "O -0.517 0.176 0.249", "Si -1.582 -1.122 0.234", "O -1.846 -0.923 1.998", "O -1.323 -1.322 -1.530", "O -0.845 -2.624 0.561", "O 0.039 0.543 2.800", "O -1.157 0.690 -3.247", "P -0.432 1.981 -2.612", "O 1.069 1.699 -2.532", "O -1.009 2.074 -1.150", "O -0.814 3.166 -3.446", "O -3.224 -0.937 -0.073", "O 1.328 -1.919 -2.059", "O 1.421 -1.408 1.347", "H 1.417 3.047 0.799", "H 2.951 0.717 -0.491", "H 2.591 1.159 2.910", "H -2.094 -1.729 2.471", "H -3.738 -0.796 0.735", "H -0.600 -3.117 -0.237", "H -1.205 -0.085 -2.607", "H -0.768 -0.074 2.641", "H -1.973 -1.905 -1.947", "H 1.614 1.006 -1.371", "H -0.806 1.075 -0.489", "H 0.487 0.247 3.607", "H 0.363 -1.761 -1.937", "H 1.808 -1.674 2.195", "H 1.730 -1.207 -1.527", "H 0.068 2.622 0.093", "H 0.671 -2.032 1.154"]}, "run_times": ["search by a learned potential (OrbMol-v2) plus a model of solvation (35 atoms): 1,166 s on 32 vCPUs (AMD EPYC).", "convergence of saddles, with the descents to their ends, by B3LYP-D4 in C-PCM water, in PySCF, 18 runs (35 atoms): 477 to 2,708 s each on 16 vCPUs (AMD EPYC, Intel Xeon).", "relaxation of the lowest candidates by B3LYP-D4 in C-PCM water, in PySCF, 10 runs (35 atoms): 334 to 4,771 s each on 16 vCPUs (AMD EPYC, Intel Xeon).", "search by a learned potential (OrbMol-v2) plus a model of solvation, 5 runs (15 to 35 atoms): 184 to 2,840 s each on 16 vCPUs (AMD EPYC, Intel Xeon).", "vibrations by B3LYP-D4 in C-PCM water, in PySCF, 30 runs (35 atoms): 795 to 1,575 s each on 32 vCPUs (AMD EPYC, Intel Xeon).", "def2-TZVPD single points in PySCF, in four functionals in SMD water, and in ωB97M-V also in C-PCM and a vacuum, 23 runs (35 atoms): 711 to 1,314 s each on 16 vCPUs (AMD EPYC, Intel Xeon).", "relaxation of the lowest candidates by B3LYP-D4 in C-PCM water, in PySCF, 3 runs (15 to 20 atoms): 146 to 182 s each on 8 vCPUs (AMD EPYC).", "vibrations by B3LYP-D4 in C-PCM water, in PySCF, 3 runs (15 to 20 atoms): 213 to 352 s each on 16 vCPUs (AMD EPYC, Intel Xeon).", "def2-TZVPD single points in PySCF, in four functionals in SMD water, and in ωB97M-V also in C-PCM and a vacuum, 6 runs (3 to 20 atoms): 18 to 464 s each on 4 vCPUs (AMD EPYC, Intel Xeon).", "search by a learned potential (OrbMol-v2) plus a model of solvation, 3 runs (3 to 9 atoms): 10 to 208 s each on 4 vCPUs (AMD EPYC).", "relaxation of the lowest candidates by B3LYP-D4 in C-PCM water, in PySCF, 3 runs (3 to 9 atoms): 17 to 110 s each on 4 vCPUs (AMD EPYC).", "vibrations by B3LYP-D4 in C-PCM water, in PySCF, 3 runs (3 to 9 atoms): 7 to 126 s each on 4 vCPUs (AMD EPYC, Intel Xeon)."]}